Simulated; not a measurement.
{"formula": "BaEuPBr", "space_group": "R3m", "property": "magnetic ordering temperature, exchange couplings and magnons", "method": {"name": "r²SCAN+U (U = 5.4 eV on Eu) linear response, with a classical Monte Carlo", "program": "The DFT code and UppASD 6.0.2"}, "notes": ["These values belong to the calculated collinear order, which may well not be the real one, and another order would have others.", "The spins are turned slightly, with all the electrons free to relax, and the energy is mapped on E = −Σ J e·e over pairs of unit vectors, so a positive J favours parallel spins.", "The model leaves out anisotropy, which can hold a collinear order against a small gain.", "The Curie–Weiss temperature is much rougher than an ordering temperature, and can have the wrong sign where couplings compete.", "A coupling's neighbours are the number of such pairs that an atom of its first site has, on average.", "The remaining notes are on the crystal's structure and ground state.", "r²SCAN can make the volume of a compound of divalent Eu 5% too small."], "caution": "Some of these results are doubtful; see the notes after them.", "values": {"curie_temperature_K": null, "mean_field_temperature_K": null, "curie_weiss_temperature_K": -1.5, "model_keeps_the_order": false, "magnon_bandwidth_meV": null, "mean_spins_with_what_they_induce_μB": {"Eu": 7.0}, "chief_couplings": [{"pair": "Eu–Eu", "distance_Å": 4.47, "neighbours": 6, "J_meV": -0.07}]}, "structure": {"cell": {"a": 4.468, "c": 22.509}, "sites": [["Ba", "3a", 0, 0, 0], ["Eu", "3a", 0, 0, 0.477], ["P", "3a", 0, 0, 0.746], ["Br", "3a", 0, 0, 0.2324]], "relaxed_in": "r²SCAN+rVV10", "starting_structure": "a calculated one from the Open Quantum Materials Database"}, "ground_state": {"method": "r²SCAN+rVV10", "program": "dft", "energy_above_hull_meV_per_atom": 23, "magnetic_order": "ferromagnetic", "kind_of_order_is_decided_in_this_method": false}, "notes_on_the_results": {"notes": ["Europium's couplings are weak, so they can be sensitive to the PAW data, to the U, and to the orbitals on which that acts, which here are orthogonalised pseudo-atomic ones.", "In this calculation it is an insulator.", "All of one atom's couplings add up to: Eu −0.39 meV. The model fades them out between 7 and 14 Å, and each sum is of the faded ones, though the chief couplings are given whole.", "Cooled in UppASD, the model ends in a spiral or canted state, 0.32 meV per spin below this order. In that state the Eu–Eu pairs at 4.47 Å that are parallel in this order have a mean cosine of −0.50, and the Eu–Eu pairs at 8.94 Å that are parallel in this order have a mean cosine of −0.48.", "In a classical Monte Carlo (UppASD) the cooled state orders at 0.44 K, against 1.0 K in mean field. Since that state isn't the collinear order that was calculated, neither of its temperatures is given as a value. Couplings from small turns may not hold so far from the calculated order, so they suggest only that turning some spins would lower it. In one direction the order has next to no stiffness, so the Monte Carlo's figure depends much on the shape of the sample that was simulated, and isn't given as a value.", "The response is on a k-mesh of 196 points, with a smearing of 0.05 eV.", "The remaining notes are on the crystal's structure and ground state.", "The magnetic order is undecided, since the lowest states are too close to rank with confidence.", "r²SCAN puts europium's filled 4f states too high, which often closes a gap, and then makes its magnetic order unreliable. In that functional the crystal's electrons nearly fill whole bands, so the real one may well be a semiconductor.", "r²SCAN+rVV10 can choose the wrong magnetic order in a metal."]}, "run_times": {"this_property": ["r²SCAN+U single point (4 atoms, 108 k-points, spin-polarised, light settings): 12 s on 4 vCPUs (Intel Xeon).", "r²SCAN+U single point with exchange couplings (4 atoms, 196 k-points, spin-polarised): 4.9 min on 4 vCPUs (Intel Xeon).", "UppASD, classical Heisenberg Monte Carlo temperature scan with the model's ground state (1 spin and 45 couplings per cell, supercells of some thousands of spins): 3.3 min on 2 vCPUs (AMD EPYC).", "Together these used 27 vCPU-minutes."]}}